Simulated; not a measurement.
{"formula": "BaAg2Ga", "space_group": "R-3m", "property": "plasma frequency and Fermi velocity", "method": {"name": "r²SCAN", "program": "The DFT code and BoltzTraP2 26.3.1", "known_error": "In our tests on 28 metals, its plasma frequencies missed the measured ones by 13% in the median and were mostly too high, most of all in the magnets Fe and FeSn, at 1.7 and 2.6 times the measured."}, "notes": ["BoltzTraP2 interpolated the bands from 208 irreducible k-points. The sums over the Fermi surface are at 300 K, without spin–orbit coupling. The plasma frequency is Drude's, unscreened. All electrons are taken to have one mean free path λ, which isn't calculated. Correlations that make electrons heavier are left out."], "structure": {"cell": {"a": 4.618, "c": 17.262}, "sites": [["Ba", "3a", 0, 0, 0], ["Ag", "6c", 0, 0, 0.1955], ["Ga", "3b", 0, 0, 0.5]], "relaxed_in": "r²SCAN", "starting_structure": "a calculated one from the Alexandria database"}, "values": {"plasma_frequency_eV": 5.02, "rms_fermi_velocity_1e5_m_per_s": 7.21, "resistivity_times_mean_free_path_1e-16_ohm_m2": 16.1, "lowest_plasma_frequency_eV": 1.8, "highest_plasma_frequency_eV": 6.02, "resistivity_times_mean_free_path_along_best_axis_1e-16_ohm_m2": 11.5, "resistivity_times_mean_free_path_along_worst_axis_1e-16_ohm_m2": 77.7}, "ground_state": {"method": "r²SCAN", "program": "dft", "energy_above_hull_meV_per_atom": 67, "magnetic_order": "none"}, "notes_on_the_results": {"notes": ["The plasma frequency is 6.02 eV in the ab plane and 1.80 along c, with a root mean square of 5.02. On their own k-mesh, these sums have 0.49 states per eV and atom at the Fermi level.", "The resistivity times λ is 11.5 × 10⁻¹⁶ Ω m² in the ab plane and 77.7 along c, with a harmonic mean of 16.1."]}, "run_times": {"this_property": ["r²SCAN single point with band energies, 3 runs (4 atoms, 500 k-points): from 12 s (bands at 208 k-points) to 35 s (bands at 320 k-points) on 4 vCPUs (Intel Xeon), summing to 63 s.", "BoltzTraP2, band interpolation and Boltzmann transport, 2 runs (4 atoms, 3 bands): 8 s (80 irreducible k-points) and 9 s (208 irreducible k-points) on 4 vCPUs (AMD EPYC).", "Together these used 5.3 vCPU-minutes."]}}